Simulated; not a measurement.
{"formula": "La2Co3PtAs4", "space_group": "P-4m2", "property": "electric field gradients and quadrupole couplings", "method": {"name": "r²SCAN", "program": "dft", "known_error": "In our tests on 74 crystals, none a known magnet or with a U, 83 quadrupole couplings lay typically 10% from the measured ones, but small ones can be far off, and in four salts with nearly degenerate d orbitals Fe's Mössbauer splittings were mostly 1.6 to 3 times too large."}, "notes": ["The gradients are for atoms at rest. Vzz is the tensor's principal value of largest size. A coupling is the size of eQVzz/h, for the isotope's tabulated quadrupole moment Q (Stone, IAEA, INDC(NDS)-0833, 2021). A site's number counts its element's sites in the structure's order.", "Spin–orbit coupling is left out, which can move the gradients at and beside Pt. In our tests it moved some heavy elements' by next to nothing, and Bi's in Bi₂Se₃ by over half.", "The gradients are those of the magnetic state, whose order, uneven filling of the orbitals or slight distortion can give a site a gradient or an asymmetry that the structure's symmetry forbids. Where it makes a site's atoms differ, the largest is given. An NQR line leaves out the hyperfine field of that order, which would split it.", "The remaining notes are on the crystal's structure and ground state.", "r²SCAN puts the magnetic metals Cr, Fe and Co too low in energy beside many of their compounds, so one that has been made can seem unstable, most of all where that element is among its competing phases.", "r²SCAN can give a metal moments that are too large, or that the real one lacks, and can choose the wrong order."], "caution": "Some of these results are doubtful; see the notes after them.", "values": {"sites": {"La": {"Vzz_1e21_V_per_m2": -1.68, "asymmetry": 0.69, "isotope": "139La", "quadrupole_coupling_size_MHz": 8.37, "highest_NQR_line_MHz": 1.7}, "Co1": {"Vzz_1e21_V_per_m2": -1.61, "asymmetry": 0.0, "isotope": "59Co", "quadrupole_coupling_size_MHz": 16.4, "highest_NQR_line_MHz": 3.51}, "Co2": {"Vzz_1e21_V_per_m2": -4.34, "asymmetry": 0.12, "isotope": "59Co", "quadrupole_coupling_size_MHz": 44.1, "highest_NQR_line_MHz": 9.43}, "Pt": {"Vzz_1e21_V_per_m2": null}, "As1": {"Vzz_1e21_V_per_m2": -8.84, "asymmetry": 0.0, "Vzz_axis": "along c", "isotope": "75As", "quadrupole_coupling_size_MHz": 66.5, "highest_NQR_line_MHz": 33.3}, "As2": {"Vzz_1e21_V_per_m2": -9.22, "asymmetry": 0.0, "Vzz_axis": "along c", "isotope": "75As", "quadrupole_coupling_size_MHz": 69.3, "highest_NQR_line_MHz": 34.7}, "As3": {"Vzz_1e21_V_per_m2": 2.5, "asymmetry": 0.7, "Vzz_axis": "at right angles to c", "isotope": "75As", "quadrupole_coupling_size_MHz": 18.8, "highest_NQR_line_MHz": 10.1}}}, "structure": {"cell": {"a": 4.257, "c": 9.613}, "sites": [["La", "2g", 0, 0.5, 0.2577], ["Co", "1a", 0, 0, 0], ["Co", "2g", 0, 0.5, 0.6063], ["Pt", "1b", 0.5, 0.5, 0], ["As", "1c", 0.5, 0.5, 0.5], ["As", "1d", 0, 0, 0.5], ["As", "2g", 0, 0.5, 0.8533]], "relaxed_in": "r²SCAN", "starting_structure": "a calculated one from the Alexandria database"}, "ground_state": {"method": "r²SCAN", "program": "dft", "energy_above_hull_meV_per_atom": 72, "magnetic_order": "antiferromagnetic"}, "notes_on_the_results": {"notes": ["In 10²¹ V/m², Vzz comes out as −5.23 (asymmetry 0.00) at Pt. That isn't given as a value, since it's what is left of large parts that cancel, on which our codes have disagreed.", "By Löwdin's projections, As1's p orbital along the axis of Vzz holds 1.31 electrons, and the two across it 1.16 each on average; As2's p orbital along the axis of Vzz holds 1.31 electrons, and the two across it 1.16 each on average; As3's p orbital along the axis of Vzz holds 1.24 electrons, and the two across it 1.27 each on average. These counts move charge from anions to cations, so they compare only between sites with like neighbours, and to about 0.03 electron. In our tests an imbalance of under 0.2 electron followed the gradient poorly.", "At La, Co1 and Co2, a coarser mesh of k-points may change the gradient by up to a quarter, or by 0.04 × 10²¹ V/m² where it is small."]}, "run_times": {"this_property": ["r²SCAN single point with electric field gradients, 2 runs (20 atoms, spin-polarised): 1.9 min (256 k-points) and 3.2 min (576 k-points) on 16 vCPUs (AMD EPYC).", "r²SCAN single point (20 atoms, 256 k-points, spin-polarised): 2.2 min on 16 vCPUs (AMD EPYC).", "Together these used 2.0 vCPU-hours."]}}